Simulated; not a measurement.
{"formula": "AgCuF3", "space_group": "Pbam", "property": "relaxed structure and formation energy", "method": {"name": "r²SCAN+U (U = 3 eV on Cu)", "program": "dft", "known_error": "On oxides, oxysalts and halides of mono- and divalent Cu in our tests, each left out of the fit of its elements' energies, it missed measured formation enthalpies by 0.02 eV per atom on average. Its competing phases and elements may have used any of our builds. Put on one zero, their energies agreed within 0.13 meV per atom in nine of ten, but about one magnetic run in fifty ended in another state."}, "notes": ["A learned potential took the relaxation's first steps, and DFT finished it. No distortion of lower symmetry was looked for, except any that an order of spins or orbitals brings, so the crystal may be unstable against one.", "The hull is built from a list of measured and predicted phases of these elements, in the same method. Most of those were relaxed by a learned potential and then loosely by DFT, which in a few left the potential's cell as it was.", "The energies of the metals with a U, and of O₂, F₂ and Cl₂, each have a shift that is fitted to measured formation enthalpies.", "A label such as F1 counts that element's sites, in the structure's order.", "The formation energy is relative to fcc Ag, Cu's fitted energy and F₂'s fitted energy.", "Its gap is called direct or indirect in the zone of the magnetic cell, which is twice as large as the crystal's primitive cell and folds its bands.", "In our tests on five chlorides and bromides, the gap in r²SCAN with a U was up to 1.5 eV too narrow. We have tested no fluoride, whose gap may be several eV too narrow.", "r²SCAN+U can choose the wrong magnetic order, or give one to a crystal that really has none.", "Where Cu is beyond divalent, the gap and the moments can be false: r²SCAN with a U gave both to LaCuO₃, whose films are paramagnetic metals (Wang et al., arXiv:2504.07369, 2025).", "With a U, an order of the d orbitals can distort a crystal far more than it really does."], "caution": "Some of these results are doubtful; see the notes after them.", "values": {"formation_energy_eV_per_atom": -1.603, "energy_above_hull_meV_per_atom": 5, "band_gap_eV": 1.84, "gap_is_direct": false, "least_direct_gap_eV": 1.94, "density_g_per_cm3": 6.08, "volume_Å3_per_atom": 12.47, "magnetic_order": "antiferromagnetic", "kind_of_order_is_decided_in_this_method": true, "net_moment_μB_per_formula_unit": 0.0, "dimensions_of_bonding": 3, "is_polar": false, "nearest_neighbours_Å": {"Cu–F": 1.89, "Ag–F": 2.45}, "neighbours": {"Ag": "8 F (4 at 2.45, 2 at 2.78 and 2 at 2.86 Å) [4 more F at 3.20 Å]", "Cu": "6 F (2 at 1.89, 2 at 1.96 and 2 at 2.24 Å) [CuF₆ octahedron, uneven bonds]", "F1": "2 Cu at 1.96 Å (180° apart) and 4 Ag (2 at 2.78 and 2 at 2.86 Å)", "F2": "2 Cu at 1.89 and 2.24 Å and 2 Ag at 2.45 Å"}, "shortest_distances_of_other_pairs_Å": {"Ag–Cu": 3.4, "Ag–Ag": 3.92, "Cu–Cu": 3.92}, "lowest_mixture_of_other_formulas": [{"formula": "Ag2CuF4", "space_group": "P2_1/c", "share_of_atoms": 0.7, "formation_energy_eV_per_atom": -1.491, "structure_is_from": "our own calculations"}, {"formula": "CuF2", "space_group": "P2_1/c", "share_of_atoms": 0.3, "formation_energy_eV_per_atom": -1.878, "structure_is_from": "the Materials Project"}], "energy_above_that_mixture_meV_per_atom": 5}, "structure": {"cell": {"a": 5.561, "b": 5.728, "c": 3.916}, "sites": [["Ag", "2a", 0, 0, 0], ["Cu", "2d", 0, 0.5, 0.5], ["F", "2c", 0, 0.5, 0], ["F", "4h", 0.2051, 0.1642, 0.5]], "relaxed_in": "r²SCAN+U (U = 3 eV on Cu)", "before_relaxation": {"source": "a calculated one from the Alexandria database", "space_group": "P4/mbm", "cell": {"a": 5.613, "c": 4.052}, "sites": [["Ag", "2c", 0, 0.5, 0.5], ["Cu", "2a", 0, 0, 0], ["F", "2b", 0, 0, 0.5], ["F", "4g", 0.1914, 0.6914, 0]]}}, "notes_on_the_results": {"notes": ["The crystal's relaxation began in space group P4/mbm with 10 atoms in the primitive cell, and didn't keep that symmetry.", "Through its 8 F, Ag shares edges with 6 Ag and 8 Cu, and corners with 4 Ag. Through its 6 F, Cu shares edges with 8 Ag, and corners with 6 Cu (Cu–F–Cu 150 to 180°).", "Another structure of this formula, one from our own calculations in space group Pnma, lies 5 meV per atom below the crystal. That structure has a formation energy of −1.608 eV per atom and 12.5 Å³ per atom, and is listed with 20 atoms in its primitive cell. On its own mesh of k-points, that structure's gap is 2.1 eV in r²SCAN+U (a full calculation may find another magnetic order, and a gap that differs by about 1 eV).", "Another structure of this formula, one from the Materials Project in space group P-1, lies 5 meV per atom below the crystal, which counts as a tie, and has nearly the same volume.", "Occupations of the d shells' natural orbitals, out of 1 for each spin, with U = 3 eV on Cu: Cu, majority 1.00 × 3, 0.99 × 2 and minority 1.00 × 3, 0.99, 0.22.", "The electrons with a U may settle in several states, and this is the lowest that a search found in this cell. The orbitals with a U have less symmetry than the starting structure, and the atoms were free to follow."]}, "run_times": {"relaxation_and_ground_state": ["The learned potential PET-MAD, first guess at the structure, which DFT may not use (10 atoms): 15 s on 4 vCPUs (AMD EPYC).", "r²SCAN+U single point, 20 runs: from 4 s (10 atoms, 48 k-points, light settings) to 16 s (20 atoms, 24 k-points, spin-polarised, light settings) on 4 vCPUs (AMD EPYC), summing to 3.2 min.", "r²SCAN+U single point (20 atoms, 150 k-points, spin-polarised): 21 s on 16 vCPUs (AMD EPYC).", "r²SCAN+U search for the lowest filling of the orbitals, 3 runs (spin-polarised, light settings): from 13 s (20 atoms, 18 k-points) to 2.1 min (10 atoms, 36 k-points) on 4 vCPUs (AMD EPYC), summing to 2.9 min.", "r²SCAN+U relaxation, 3 runs (10 atoms, 72 k-points, spin-polarised): from 9 s (2 steps) to 23 s (11 steps) on 4 vCPUs (AMD EPYC), summing to 46 s.", "r²SCAN+U relaxation, 2 runs (spin-polarised): 6 s (10 atoms, 300 k-points, 2 steps) and 25 s (20 atoms, 36 k-points, 7 steps) on 16 vCPUs.", "r²SCAN+U single point with band energies, 2 runs (20 atoms, 150 k-points, spin-polarised): 32 s (bands at 71 k-points) and 47 s (bands at 21 k-points) on 16 vCPUs.", "Together these used 63 vCPU-minutes."]}}